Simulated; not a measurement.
{"formula": "RbPaOCl4", "space_group": "C2/m", "property": "relaxed structure and formation energy", "method": {"name": "r²SCAN+rVV10", "program": "dft", "known_error": "On compounds of Pa to Cm in our tests, with or without rVV10, it missed over 50 measured formation enthalpies by 0.07 to 0.08 eV per atom and 147 volumes by 2.2% on average. Its competing phases and elements may have used any of our builds. Put on one zero, their energies agreed within 0.13 meV per atom in nine of ten, but about one magnetic run in fifty ended in another state."}, "notes": ["The values with spin–orbit coupling rest on a further run, with no atom moved. All the others leave it out. With Pa to Cm we haven't tested the coupling's effect on the formation energy against measurement, and it can differ much between functionals and between programs.", "The hull is built from a list of measured and predicted phases of these elements, in the same method. Most of those were relaxed by a learned potential and then loosely by DFT, which in a few left the potential's cell as it was.", "In our tests the cohesive energies of Th to Cm missed by up to 1 eV per atom.", "A label such as Cl1 counts that element's sites, in the structure's order.", "The formation energy is relative to bcc Rb, tetragonal Pa, O₂ molecules and Cl₂ molecules.", "Our list of phases has no other structure of this formula, so none was compared.", "Few compounds of Pa have been made, so a missing competing phase is likelier than usual.", "Protactinium has no stable isotope, so this crystal is radioactive.", "Where empty 5f levels set the gap, that in r²SCAN+rVV10 can be far narrower than a hybrid functional's, and we haven't tested it against measurement.", "With spin–orbit coupling a gap in r²SCAN+rVV10 is usually too narrow, so it needn't be nearer the real one than the gap without."], "structure": {"cell": {"a": 12.089, "b": 4.167, "c": 7.931, "beta": 109.67}, "sites": [["Rb", "2a", 0, 0, 0], ["Pa", "2d", 0, 0.5, 0.5], ["O", "2c", 0, 0, 0.5], ["Cl", "4i", 0.3444, 0, 0.1784], ["Cl", "4i", 0.3503, 0, 0.6708]], "relaxed_in": "r²SCAN+rVV10", "before_relaxation": {"source": "a guess, made by putting other elements into another crystal's structure, and relaxing or resizing it with learned potentials", "space_group": "C2/m", "cell": {"a": 13.74, "b": 4.152, "c": 8.03, "beta": 109.2}, "sites": [["Rb", "2a", 0, 0, 0], ["Pa", "2d", 0, 0.5, 0.5], ["O", "2c", 0, 0, 0.5], ["Cl", "4i", 0.3614, 0, 0.1865], ["Cl", "4i", 0.3662, 0, 0.6667]]}}, "values": {"formation_energy_eV_per_atom": -2.623, "energy_above_hull_meV_per_atom": 0, "cohesive_energy_eV_per_atom": 4.88, "band_gap_eV": 3.08, "gap_is_direct": false, "least_direct_gap_eV": 3.19, "density_g_per_cm3": 4.19, "volume_Å3_per_atom": 26.87, "magnetic_order": "none", "formation_energy_with_spin_orbit_eV_per_atom": -2.637, "band_gap_with_spin_orbit_eV": 2.81, "least_direct_gap_with_spin_orbit_eV": 3.0, "dimensions_of_bonding": 3, "is_polar": false, "nearest_neighbours_Å": {"Pa–O": 2.08, "Pa–Cl": 2.6, "Rb–Cl": 3.35}, "neighbours": {"Rb": "10 Cl (4 at 3.35, 4 at 3.42 and 2 at 3.92 Å)", "Pa": "2 O at 2.08 Å (180° apart) and 4 Cl (2 at 2.60 and 2 at 2.61 Å) [PaO₂Cl₄ octahedron, angles 84 to 96°]", "O": "2 Pa at 2.08 Å (180° apart)", "Cl1": "1 Pa at 2.61 Å and 3 Rb (2 at 3.42 and 1 at 3.92 Å)", "Cl2": "1 Pa at 2.60 Å and 2 Rb at 3.35 Å"}, "shortest_distances_of_other_pairs_Å": {"Rb–O": 3.97}, "lowest_mixture_of_other_formulas": [{"formula": "RbPaCl6", "space_group": "R-3", "share_of_atoms": 0.571, "formation_energy_eV_per_atom": -2.283, "structure_is_from": "our own calculations"}, {"formula": "PaO2Cl", "space_group": "Cmcm", "share_of_atoms": 0.286, "formation_energy_eV_per_atom": -3.411, "structure_is_by_analogy": true}, {"formula": "RbCl", "space_group": "Pm-3m", "share_of_atoms": 0.143, "formation_energy_eV_per_atom": -2.282, "structure_is_from": "the Materials Project"}], "energy_above_that_mixture_meV_per_atom": -18}, "notes_on_the_results": {"notes": ["DFT reaches this structure both by itself and after a learned potential has taken the relaxation's first steps. No distortion of lower symmetry was looked for, except any that an order of spins or orbitals brings, so the crystal may be unstable against one.", "Through its 2 O and 4 Cl, Pa shares corners with 2 Pa (Pa–O–Pa 180°). That count leaves out Rb.", "The crystal's strongest bonds, judged by their lengths, formed layers before its relaxation, and now form a three-dimensional network. A bond that joins them, Rb–Cl, has shortened from 4.69 to 3.92 Å.", "The RbCl in the mixture lies 5 meV per atom below its usual form, which is in space group Fm-3m (COD 9009736).", "No moments survive from a start with parallel spins.", "The band gap is indirect, from Γ to the zone-boundary point k = (0.5, 0.5, 0). The least direct gap lies at Γ. Here k is in the reciprocal axes of the conventional cell."]}, "run_times": {"relaxation_and_ground_state": ["The learned potential PET-MAD, first guess at the structure, which DFT may not use (7 atoms): 11 s on 4 vCPUs (Intel Xeon).", "r²SCAN+rVV10 single point, 3 runs (7 atoms): from 6 s (36 k-points) to 13 s (60 k-points, spin-polarised) on 4 vCPUs (AMD EPYC), summing to 32 s.", "r²SCAN+rVV10 relaxation, 3 runs (7 atoms): from 6 s (36 k-points, 2 steps) to 17 s (60 k-points, 7 steps) on 4 vCPUs (AMD EPYC), summing to 38 s.", "r²SCAN+rVV10 relaxation (7 atoms, 225 k-points, 2 steps): 7 s on 16 vCPUs (AMD EPYC).", "r²SCAN+rVV10 single point with band energies, 2 runs (7 atoms, 60 k-points): 9 s (bands at 21 k-points) and 14 s (bands at 87 k-points) on 4 vCPUs (AMD EPYC).", "r²SCAN+rVV10+SOC single point with band energies, 2 runs (7 atoms, 36 k-points): 6 s (bands at 12 k-points) and 8 s (with a search for the band edges over many further k-points) on 16 vCPUs (AMD EPYC).", "Together these used 13 vCPU-minutes."]}}